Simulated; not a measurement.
{"material": "Ni(111) on BaWO₄(001) (scheelite structure)", "family": "metal films on oxides and halides", "design": {"metal": "Ni(111)", "substrate": "BaWO4(001)"}, "interface": "Ni(111) on BaWO₄(001) (scheelite structure)", "metal_structure": "fcc", "model": "A clean film on a clean face, at 0 K. It is strained to a common cell with at least six of its atoms to a layer, and never to a smaller one or a multiple of that, even where the two lattices match, so it usually meets the face at many different sites. The work of adhesion is the work to part them, or twice the metal's surface energy if that is less. The contact angle follows from it by the Young–Dupré equation.", "method": "r²SCAN+rVV10 with PAW at 450 eV, in the DFT code. The learned potential PET-MAD searched for the face's reconstruction and the film's placing, and DFT relaxed the lowest that it found, with the ceramic's lower half held and the film's outer layers rigid. There is no dipole correction. Each material's crystal and surface energy, and an insulator's band edges, were calculated once beforehand, and aren't among this design's timed runs.", "check_against_measurements": {"summary": "The work of adhesion was compared with published wetting, mostly read at second hand (Harding 1970, Ogino 1973, Li 1992, Gladkikh 2015, and others). Nearly all is of liquid drops, whose works were divided by 0.78, the median ratio of the liquids' measured tensions to the calculated surface energies. On 46 pairs, changes were 0.73 J/m² off, against 0.84 for predicting none, but changes of substrate alone were no better than predicting none, and Fe, Co and Ni on silica came out about 1 J/m² too low. So the least change is supported only for a change of metal. A single contact angle, fitted to all pairs, does better, at 0.60. Pairs that reacted in the laboratory were left out, though some are allowed here, such as Ti on MgO. The angle was not scored, and the height and the barrier are unchecked. Three pairs that were found later, on Y₂O₃ and BaTiO₃, were missed by 0.4 to 0.6 J/m², and leave those figures nearly as they are. Only 16 of the listed crystals were compared, so the rest are unchecked, as are films of Sb, Bi and compounds.", "properties": {"work of adhesion": {"bar": "missed, with an error in a change of 0.73 J/m² where at most 0.45 was allowed, and 73% of signs right where 80% were needed", "least_change_taken_as_resolved": "0.8 J/m²"}}, "failed": {"a work of adhesion's change between two substrates": "an error in a change of 0.68 J/m², against a bar of 0.45 and 0.60 for predicting no change"}}, "known_limit": "The work to part is the strained film's, while the metal's surface energy is the unstrained one. The contact angle, the cap on the work of adhesion and any interface energy therefore mix the two, and may be biased where the strain changes the film's area by over 5%, as it does in this cell. The size of that bias wasn't calculated.", "warnings": ["The pair was screened for reactions by a potential with no spin, which can miss this metal's.", "There is no Hubbard U, and no spin unless the metal is a magnet, so electrons that pass to the oxide's cations are poorly described."], "work_of_adhesion_J_per_m2": 0.75, "work_to_part_J_per_m2": 0.75, "work_to_part_before_sides_relax_J_per_m2": 1.29, "work_to_part_by_PET_MAD_J_per_m2": 0.51, "given_back_as_sides_relax_J_per_m2": {"film": 0.21, "ceramic": 0.34}, "contact_angle_degrees": 134, "metal_surface_energy_J_per_m2": 2.47, "ceramic_surface_energy_mean_of_both_faces_J_per_m2": 0.58, "first_layer_above_highest_ceramic_atom_angstrom": 2.13, "first_layer_to_nearest_ceramic_atom": {"Ni–O": {"least_angstrom": 1.91, "mean_angstrom": 2.76, "film_atoms": 20, "film_atoms_near_the_least": 6, "near_means_within_angstrom": 0.35}, "Ni–Ba": {"least_angstrom": 3.21, "mean_angstrom": 3.8, "film_atoms": 20, "film_atoms_near_the_least": 9, "near_means_within_angstrom": 0.35}, "Ni–W": {"least_angstrom": 2.68, "mean_angstrom": 3.75, "film_atoms": 20, "film_atoms_near_the_least": 1, "near_means_within_angstrom": 0.35}}, "in_the_top_angstrom_of_a_cell_of_the_bare_face": "2 O and 1 Ba", "area_angstrom2": 94.6, "film_principal_strains": [-0.0281, -0.0648], "angle_as_laid_between_film_shortest_in_plane_bond_and_face_shortest_repeat_degrees": 14.0, "k_mesh": [4, 2, 1], "electron_barrier_with_HSE06_edges_eV": 2.25, "ceramic_HSE06_gap_on_its_mesh_eV": 6.33, "barrier_range_over_the_middle_atoms_eV": 0.28, "barrier_definition": "The bulk's HSE06 conduction edge, lined up on the electrostatic potential at the slab's middle atoms, less the slab's r²SCAN+rVV10 Fermi level. The range is the span of those atoms' line-ups. That span is between single sites of a thin, relaxed slab, and isn't the mean's error. In 173 test designs the innermost atoms alone moved the mean by at most about 0.25 eV.", "bulk_HSE06_and_r2SCAN_edges_seconds_on_16_CPUs": 168, "crystals": ["BaWO₄ is indexed in I41/a, with a = 5.615 Å, c = 12.570 Å, as DFT relaxed it. It started from the Materials Project's entry mp-19048, which PET-MAD relaxed first."], "structure_relaxed_by_PET_MAD": {"cell_angstrom": [[5.615, 5.615, 0.0], [-11.23, 5.615, 0.0], [0.0, 0.0, 30.533]], "elements": ["O", "O", "O", "O", "O", "O", "Ba", "Ba", "Ba", "W", "W", "W", "O", "O", "O", "O", "O", "O", "O", "O", "O", "O", "O", "O", "Ba", "Ba", "Ba", "W", "W", "W", "O", "O", "O", "O", "O", "O", "O", "O", "O", "O", "O", "O", "Ba", "Ba", "Ba", "W", "W", "W", "O", "O", "O", "O", "O", "O", "O", "O", "O", "O", "O", "O", "Ba", "Ba", "Ba", "W", "W", "W", "O", "O", "O", "O", "O", "O", "Ni", "Ni", "Ni", "Ni", "Ni", "Ni", "Ni", "Ni", "Ni", "Ni", "Ni", "Ni", "Ni", "Ni", "Ni", "Ni", "Ni", "Ni", "Ni", "Ni", "Ni", "Ni", "Ni", "Ni", "Ni", "Ni", "Ni", "Ni", "Ni", "Ni", "Ni", "Ni", "Ni", "Ni", "Ni", "Ni", "Ni", "Ni", "Ni", "Ni", "Ni", "Ni", "Ni", "Ni", "Ni", "Ni", "Ni", "Ni", "Ni", "Ni", "Ni", "Ni", "Ni", "Ni", "Ni", "Ni", "Ni", "Ni", "Ni", "Ni", "Ni", "Ni", "Ni", "Ni", "Ni", "Ni", "Ni", "Ni", "Ni", "Ni", "Ni", "Ni", "Ni", "Ni", "Ni", "Ni", "Ni", "Ni", "Ni", "Ni"], "positions_angstrom": [[-0.798, 7.224, 5.5], [-6.413, 7.224, 5.5], [-0.798, 1.609, 5.5], [-4.819, 9.631, 5.501], [0.796, 4.017, 5.501], [-4.819, 4.017, 5.501], [-2.804, 5.615, 6.404], [-8.418, 5.615, 6.404], [2.811, 5.615, 6.404], [-5.612, 8.425, 6.517], [0.002, 2.81, 6.517], [-5.612, 2.81, 6.517], [-6.909, 3.636, 7.463], [-6.909, 9.251, 7.463], [-1.294, 3.636, 7.463], [-4.311, 7.596, 7.453], [1.304, 1.982, 7.453], [1.304, 7.596, 7.453], [-1.289, 6.356, 8.534], [-6.904, 6.356, 8.534], [-1.289, 0.741, 8.534], [-4.32, 10.49, 8.536], [1.295, 4.875, 8.536], [-4.32, 4.875, 8.536], [-2.807, 8.421, 9.549], [-8.422, 8.421, 9.549], [-2.807, 2.806, 9.549], [-5.613, 5.614, 9.524], [-11.228, 5.614, 9.524], [0.001, 5.614, 9.524], [-4.896, 6.906, 10.527], [0.719, 1.291, 10.527], [0.719, 6.906, 10.527], [-6.333, 4.324, 10.527], [-6.333, 9.938, 10.527], [-0.719, 4.324, 10.527], [-3.541, 9.963, 11.812], [2.094, 4.273, 11.731], [-3.497, 4.322, 11.757], [-2.09, 6.954, 11.736], [-7.69, 6.879, 11.818], [-2.115, 1.293, 11.762], [-5.614, 8.419, 12.683], [-0.027, 2.805, 12.696], [0.032, 8.416, 12.693], [-2.778, 5.636, 12.717], [-8.421, 5.61, 12.823], [2.784, 5.586, 12.715], [-4.092, 6.296, 13.742], [-9.704, 6.389, 13.807], [1.474, 6.306, 13.673], [-7.141, 4.823, 13.802], [4.094, 4.92, 13.742], [-1.472, 4.908, 13.676], [-4.088, 9.264, 14.904], [1.602, 3.613, 14.817], [-4.239, 3.168, 15.322], [-1.607, 7.592, 14.796], [-7.149, 7.555, 14.888], [-1.386, 2.4, 15.297], [-5.496, 5.523, 15.88], [-11.352, 5.687, 15.892], [0.01, 5.614, 15.874], [-2.798, 8.434, 15.811], [2.801, 2.762, 15.815], [-2.802, 2.79, 16.314], [-7.48, 3.973, 16.831], [3.645, 3.977, 16.826], [-2.342, 4.534, 16.827], [-3.622, 7.208, 16.826], [-9.339, 7.207, 16.838], [2.38, 6.662, 16.857], [-4.448, 12.878, 18.692], [-5.044, 10.629, 19.028], [-6.146, 14.545, 18.9], [-6.714, 12.302, 18.997], [-1.68, 15.651, 18.697], [-2.211, 13.422, 19.058], [-8.412, 13.998, 18.92], [-8.974, 11.788, 18.667], [-3.94, 15.134, 19.0], [-10.119, 15.673, 18.963], [-10.671, 13.443, 18.927], [-5.606, 16.794, 19.045], [-11.767, 17.362, 19.02], [-12.373, 15.107, 18.682], [-7.279, 18.454, 19.03], [-7.846, 16.201, 18.643], [-14.013, 16.807, 18.992], [-14.6, 14.57, 19.068], [-9.519, 17.955, 18.697], [-11.208, 19.618, 18.951], [-3.459, 13.903, 21.016], [-4.021, 11.662, 20.971], [-5.139, 15.57, 21.035], [-5.684, 13.326, 20.921], [-6.279, 11.086, 21.007], [-1.215, 14.473, 20.969], [-7.387, 15.027, 20.932], [-7.947, 12.783, 20.998], [-2.887, 16.168, 20.859], [-9.053, 16.714, 20.836], [-9.629, 14.458, 21.005], [-10.178, 12.209, 20.958], [-10.736, 18.377, 20.955], [-11.307, 16.128, 20.997], [-11.877, 13.903, 20.947], [-6.827, 17.257, 21.027], [-12.994, 17.823, 21.043], [-13.547, 15.575, 20.983], [-8.511, 18.938, 21.027], [-15.814, 15.018, 21.043], [-2.479, 14.87, 23.032], [-3.04, 12.624, 23.032], [-4.163, 16.554, 23.032], [-4.725, 14.308, 23.032], [-5.286, 12.062, 23.032], [-5.848, 9.817, 23.032], [-6.409, 15.993, 23.032], [-6.971, 13.747, 23.032], [-7.532, 11.501, 23.032], [-8.094, 17.677, 23.032], [-8.655, 15.431, 23.032], [-9.217, 13.185, 23.032], [-9.778, 19.362, 23.032], [-10.34, 17.116, 23.032], [-10.901, 14.87, 23.032], [-11.462, 12.624, 23.032], [-12.024, 18.8, 23.032], [-12.585, 16.554, 23.032], [-13.147, 14.308, 23.032], [-14.831, 15.993, 23.032], [-4.35, 12.998, 25.033], [-4.912, 10.752, 25.033], [-6.035, 14.683, 25.033], [-6.596, 12.437, 25.033], [-1.543, 15.806, 25.033], [-2.105, 13.56, 25.033], [-8.281, 14.121, 25.033], [-8.842, 11.875, 25.033], [-3.789, 15.244, 25.033], [-9.965, 15.806, 25.033], [-10.527, 13.56, 25.033], [-5.473, 16.929, 25.033], [-11.65, 17.49, 25.033], [-12.211, 15.244, 25.033], [-7.158, 18.613, 25.033], [-7.719, 16.367, 25.033], [-13.896, 16.929, 25.033], [-14.457, 14.683, 25.033], [-9.404, 18.052, 25.033], [-11.088, 19.736, 25.033]]}, "structure_relaxed_by_DFT": {"cell_angstrom": [[5.615, 5.615, 0.0], [-11.23, 5.615, 0.0], [0.0, 0.0, 30.533]], "elements": ["O", "O", "O", "O", "O", "O", "Ba", "Ba", "Ba", "W", "W", "W", "O", "O", "O", "O", "O", "O", "O", "O", "O", "O", "O", "O", "Ba", "Ba", "Ba", "W", "W", "W", "O", "O", "O", "O", "O", "O", "O", "O", "O", "O", "O", "O", "Ba", "Ba", "Ba", "W", "W", "W", "O", "O", "O", "O", "O", "O", "O", "O", "O", "O", "O", "O", "Ba", "Ba", "Ba", "W", "W", "W", "O", "O", "O", "O", "O", "O", "Ni", "Ni", "Ni", "Ni", "Ni", "Ni", "Ni", "Ni", "Ni", "Ni", "Ni", "Ni", "Ni", "Ni", "Ni", "Ni", "Ni", "Ni", "Ni", "Ni", "Ni", "Ni", "Ni", "Ni", "Ni", "Ni", "Ni", "Ni", "Ni", "Ni", "Ni", "Ni", "Ni", "Ni", "Ni", "Ni", "Ni", "Ni", "Ni", "Ni", "Ni", "Ni", "Ni", "Ni", "Ni", "Ni", "Ni", "Ni", "Ni", "Ni", "Ni", "Ni", "Ni", "Ni", "Ni", "Ni", "Ni", "Ni", "Ni", "Ni", "Ni", "Ni", "Ni", "Ni", "Ni", "Ni", "Ni", "Ni", "Ni", "Ni", "Ni", "Ni", "Ni", "Ni", "Ni", "Ni", "Ni", "Ni", "Ni", "Ni"], "positions_angstrom": [[-0.798, 7.224, 5.5], [-6.413, 7.224, 5.5], [-0.798, 1.609, 5.5], [-4.819, 9.631, 5.501], [0.796, 4.017, 5.501], [-4.819, 4.017, 5.501], [-2.804, 5.615, 6.404], [-8.418, 5.615, 6.404], [2.811, 5.615, 6.404], [-5.612, 8.425, 6.517], [0.002, 2.81, 6.517], [-5.612, 2.81, 6.517], [-6.909, 3.636, 7.463], [-6.909, 9.251, 7.463], [-1.294, 3.636, 7.463], [-4.311, 7.596, 7.453], [1.304, 1.982, 7.453], [1.304, 7.596, 7.453], [-1.289, 6.356, 8.534], [-6.904, 6.356, 8.534], [-1.289, 0.741, 8.534], [-4.32, 10.49, 8.536], [1.295, 4.875, 8.536], [-4.32, 4.875, 8.536], [-2.807, 8.421, 9.549], [-8.422, 8.421, 9.549], [-2.807, 2.806, 9.549], [-5.613, 5.614, 9.524], [-11.228, 5.614, 9.524], [0.001, 5.614, 9.524], [-4.896, 6.906, 10.527], [0.719, 1.291, 10.527], [0.719, 6.906, 10.527], [-6.333, 4.324, 10.527], [-6.333, 9.938, 10.527], [-0.719, 4.324, 10.527], [-3.541, 9.985, 11.761], [2.077, 4.268, 11.677], [-3.484, 4.35, 11.698], [-2.071, 6.963, 11.677], [-7.669, 6.865, 11.757], [-2.116, 1.261, 11.689], [-5.6, 8.425, 12.675], [-0.053, 2.793, 12.7], [0.064, 8.437, 12.698], [-2.761, 5.656, 12.673], [-8.41, 5.618, 12.787], [2.779, 5.572, 12.669], [-4.085, 6.301, 13.695], [-9.688, 6.416, 13.761], [1.486, 6.325, 13.621], [-7.135, 4.818, 13.764], [4.104, 4.924, 13.689], [-1.461, 4.91, 13.621], [-4.062, 9.297, 14.796], [1.624, 3.66, 14.661], [-4.242, 3.188, 15.244], [-1.608, 7.566, 14.652], [-7.137, 7.55, 14.765], [-1.361, 2.407, 15.222], [-5.474, 5.536, 15.846], [-11.35, 5.696, 15.844], [0.02, 5.624, 15.81], [-2.769, 8.438, 15.684], [2.803, 2.782, 15.669], [-2.793, 2.804, 16.23], [-7.432, 3.913, 16.743], [3.623, 3.969, 16.718], [-2.336, 4.55, 16.711], [-3.58, 7.24, 16.725], [-9.346, 7.275, 16.72], [2.387, 6.671, 16.736], [-4.436, 12.905, 18.634], [-5.034, 10.653, 19.013], [-6.134, 14.568, 18.902], [-6.71, 12.324, 18.992], [-1.67, 15.677, 18.631], [-2.206, 13.452, 19.053], [-8.398, 14.023, 18.906], [-8.968, 11.803, 18.588], [-3.922, 15.164, 19.006], [-10.094, 15.704, 18.963], [-10.653, 13.475, 18.917], [-5.597, 16.82, 19.024], [-11.76, 17.388, 19.01], [-12.36, 15.131, 18.64], [-7.273, 18.479, 19.036], [-7.83, 16.241, 18.564], [-14.004, 16.838, 18.969], [-14.589, 14.596, 19.06], [-9.512, 17.984, 18.64], [-11.198, 19.644, 18.943], [-3.47, 13.904, 20.999], [-4.031, 11.662, 20.95], [-5.154, 15.578, 21.024], [-5.698, 13.332, 20.92], [-6.289, 11.089, 20.988], [-1.224, 14.472, 20.963], [-7.396, 15.03, 20.921], [-7.959, 12.78, 20.981], [-2.9, 16.164, 20.856], [-9.063, 16.713, 20.826], [-9.637, 14.458, 20.993], [-10.188, 12.215, 20.939], [-10.748, 18.383, 20.941], [-11.318, 16.135, 20.982], [-11.887, 13.911, 20.925], [-6.836, 17.259, 21.016], [-13.009, 17.822, 21.032], [-13.56, 15.578, 20.973], [-8.517, 18.941, 21.011], [-15.825, 15.019, 21.03], [-2.499, 14.855, 23.031], [-3.06, 12.609, 23.031], [-4.183, 16.54, 23.031], [-4.745, 14.294, 23.031], [-5.306, 12.048, 23.031], [-5.868, 9.802, 23.031], [-6.429, 15.978, 23.031], [-6.991, 13.732, 23.031], [-7.552, 11.486, 23.031], [-8.114, 17.663, 23.031], [-8.675, 15.417, 23.031], [-9.237, 13.171, 23.031], [-9.798, 19.347, 23.031], [-10.36, 17.101, 23.031], [-10.921, 14.855, 23.031], [-11.483, 12.609, 23.031], [-12.044, 18.786, 23.031], [-12.606, 16.54, 23.031], [-13.167, 14.294, 23.031], [-14.851, 15.978, 23.031], [-4.371, 12.984, 25.032], [-4.932, 10.738, 25.032], [-6.055, 14.668, 25.032], [-6.616, 12.422, 25.032], [-1.563, 15.791, 25.032], [-2.125, 13.545, 25.032], [-8.301, 14.107, 25.032], [-8.862, 11.861, 25.032], [-3.809, 15.23, 25.032], [-9.985, 15.791, 25.032], [-10.547, 13.545, 25.032], [-5.494, 16.914, 25.032], [-11.67, 17.476, 25.032], [-12.231, 15.23, 25.032], [-7.178, 18.598, 25.032], [-7.739, 16.353, 25.032], [-13.916, 16.914, 25.032], [-14.477, 14.668, 25.032], [-9.424, 18.037, 25.032], [-11.108, 19.721, 25.032]]}, "run_times": ["search of a film's placings with PET-MAD (152 atoms): 295 s on 16 vCPUs (AMD EPYC).", "r²SCAN+rVV10 relaxation of a slab (152 atoms): 1,365 s on 60 vCPUs (AMD EPYC).", "r²SCAN+rVV10 relaxation of a slab, 4 runs (72 to 80 atoms): 110 to 2,337 s each on 16 vCPUs (AMD EPYC, Intel Xeon).", "r²SCAN+rVV10 levels of a slab (152 atoms): 316 s on 60 vCPUs (AMD EPYC)."]}